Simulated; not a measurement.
{"formula": "La2Pd3CuP4", "space_group": "P-4m2", "property": "electric field gradients and quadrupole couplings", "method": {"name": "r²SCAN", "program": "dft", "known_error": "In our tests on 74 crystals, 83 quadrupole couplings of various elements lay typically 10% from the measured ones, and within 25% four times in five, though small ones can be far off."}, "notes": ["The gradients are for atoms at rest. Vzz is the tensor's principal value of largest size. A coupling is the size of eQVzz/h, for the isotope's tabulated quadrupole moment Q (Stone, IAEA, INDC(NDS)-0833, 2021). A site's number counts its element's sites in the structure's order."], "caution": "Some of these results are doubtful; see the notes after them.", "values": {"sites": {"La": {"Vzz_1e21_V_per_m2": 1.5, "asymmetry": 0.17, "isotope": "139La", "quadrupole_coupling_size_MHz": 7.47, "highest_NQR_line_MHz": 1.6}, "Pd1": {"Vzz_1e21_V_per_m2": null}, "Pd2": {"Vzz_1e21_V_per_m2": null}, "Cu": {"Vzz_1e21_V_per_m2": 0.77, "asymmetry": 0.0, "Vzz_axis": "along c", "isotope": "63Cu", "quadrupole_coupling_size_MHz": 4.11, "highest_NQR_line_MHz": 2.06}, "P1": {"Vzz_1e21_V_per_m2": -4.88, "asymmetry": 0.0}, "P2": {"Vzz_1e21_V_per_m2": -5.04, "asymmetry": 0.0}, "P3": {"Vzz_1e21_V_per_m2": 1.31, "asymmetry": 0.51}}}, "structure": {"cell": {"a": 4.316, "c": 9.546}, "sites": [["La", "2g", 0, 0.5, 0.2518], ["Pd", "1a", 0, 0, 0], ["Pd", "2g", 0, 0.5, 0.6126], ["Cu", "1b", 0.5, 0.5, 0], ["P", "1c", 0.5, 0.5, 0.5], ["P", "1d", 0, 0, 0.5], ["P", "2g", 0, 0.5, 0.8701]], "relaxed_in": "r²SCAN", "starting_structure": "a calculated one from the Alexandria database"}, "ground_state": {"method": "r²SCAN", "program": "dft", "energy_above_hull_meV_per_atom": 36, "magnetic_order": "none"}, "notes_on_the_results": {"notes": ["In 10²¹ V/m², Vzz comes out as +0.65 (asymmetry 0.00) at Pd1 and +1.55 (asymmetry 0.89) at Pd2. That isn't given as a value, since it's what is left of large parts that cancel, on which our codes have disagreed.", "By Löwdin's projections, Cu's d orbitals hold 9.71 electrons, and dxy + dx²−y² − (dxz + dyz)/2 − dz² is +0.02, with z along the axis of Vzz. These counts move charge from anions to cations, so they compare only between sites with like neighbours, and to about 0.03 electron. A positive imbalance makes Vzz more positive, but uneven p orbitals, which aren't counted, often outweigh it.", "At La, P1, P2 and P3, a coarser mesh of k-points may change the gradient by up to a quarter, or by 0.04 × 10²¹ V/m² where it is small.", "Where the asymmetry is near 1, Vzz's sign and axis say little."]}, "run_times": {"this_property": ["r²SCAN single point with electric field gradients, 2 runs (10 atoms): 17 s (1,152 k-points) and 30 s (2,250 k-points) on 16 vCPUs (AMD EPYC).", "r²SCAN single point (10 atoms, 486 k-points): 45 s on 4 vCPUs (AMD EPYC).", "Together these used 16 vCPU-minutes."]}}